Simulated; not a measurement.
{"formula": "BaCuSeF", "space_group": "P4/nmm", "property": "point defect", "of": {"defect": "Cu vacancy"}, "method": {"name": "HSE06 supercell at one k-point, with the atoms held where r²SCAN left them after a search in PBEsol, and corrected for its size", "program": "VASP 6.6.1, with our DFT code for the band gap and the permittivities, and pydefect 0.10.1 for the correction", "known_error": "This sort of defect wasn't checked systematically, but donors' levels deeper than 0.1 eV were 0.3 eV from measured ones on average, and anion vacancies' 0.5 eV."}, "notes": ["Charges from +1 to −1 were calculated, in a supercell of 64 atoms whose images lie 11.9 Å apart. There, at one mean-value k-point, away from Γ, VASP relaxed seven defect structures with PBEsol, and then, with r²SCAN, the best at each charge that the defect held. A relaxation stops, often at its first step in the second functional, once it is predicted to gain under 4 meV more in the first or 8 meV in the second, and that gain is counted. One that runs out of steps may have up to 50 meV left. The size correction (after Kumagai and Oba) uses a static permittivity of 12.3 to 13.3 by axis.", "The remaining notes are on the crystal's structure and ground state.", "r²SCAN puts Cu's and Ag's filled d levels too high, so such a compound's gap is typically 0.6 to 1.1 eV too narrow, and can close."], "caution": "Some of these results are doubtful; see the notes after them.", "values": {"host_band_gap_eV": 2.55, "stable_charges": [0, -1], "transition_levels": [{"charges": "0/-1", "above_valence_band_eV": 0.1, "below_conduction_band_eV": 2.45, "kind": "shallow acceptor"}]}, "structure": {"origin_choice": 2, "cell": {"a": 4.221, "c": 9.17}, "sites": [["Ba", "2c", 0.25, 0.25, 0.3288], ["Cu", "2a", 0.75, 0.25, 0], ["Se", "2c", 0.25, 0.25, 0.8483], ["F", "2b", 0.75, 0.25, 0.5]], "relaxed_in": "r²SCAN", "starting_structure": "a calculated one from the Materials Project"}, "ground_state": {"method": "r²SCAN", "program": "our DFT code", "energy_above_hull_meV_per_atom": 0, "magnetic_order": "none"}, "notes_on_the_results": {"notes": ["VASP then ran HSE06 on two of the defect's structures and on the perfect cell, with the atoms held. Those are the states that were stable in r²SCAN or might become so, and the hybrid hasn't tested any other charge. The valence-band top is the perfect cell's highest level, moved by r²SCAN's step from its k-point to the true top, and the gap of 2.5 eV is HSE06's by our DFT code.", "As the Fermi level rises through the gap, the defect's charge goes from 0 to −1. (0/−1) is shallow: no deeper state of its hole was found, and a hydrogen-like model with a calculated band mass of 1.2 free-electron masses binds it by roughly 0.099 eV. No positive state was found to be stable in the gap.", "Counting from the valence-band top, the study from r²SCAN's energies, in the same gap, has (0/−1) shallow, about 0.099 eV from the valence-band top by a hydrogen-like model.", "At a charge of −1, its 4 nearest Se (at first 2.53 Å away) move about 0.05 Å outwards, and its 4 nearest Cu (at first 2.99 Å away) move by under 0.05 Å on average.", "In HSE06 some of the charge is in a band at a charge of 0, so that state is left out.", "These further numbers aren't settled. A state at a charge of 0 isn't counted, since some of the charge is in a band. If it is counted, then by HSE06's own states, at 0 and −1, (0/−1) lies 0.20 eV above the valence-band top. The energy of so spread a hole depends on the cell. At its one k-point, the perfect crystal's highest filled level lies 0.10 eV below the valence-band top, and the hole gains up to 0.10 eV by exchange with itself.", "A shallow level's depth isn't the hybrid's own, since the model takes its mass and permittivity from the study in r²SCAN. HSE06 often makes so wide a gap too narrow, by a few tenths of an eV or, in the widest, by over 2 eV, so levels may lie further from one edge or both than is given, and one just inside the true gap may be missed."]}, "run_times": {"this_property": ["Our DFT code, r²SCAN single point (8 atoms, 64 k-points): 8 s on 4 vCPUs (AMD EPYC).", "Our DFT code, HSE06 single point (8 atoms, 64 k-points): 27 s on 16 vCPUs (AMD EPYC).", "Our DFT code, r²SCAN single point with band energies (8 atoms, 128 k-points, bands at 4 k-points): 11 s on 4 vCPUs (AMD EPYC).", "Our DFT code, r²SCAN DFPT Γ-point phonons, permittivity and Born charges with their ground state (8 atoms, 100 k-points, further k-points of its own for the field's response): 45 s on 16 vCPUs (AMD EPYC).", "pydefect, finite-size charge corrections, 7 runs: 2 to 4 s each on 4 vCPUs, summing to 18 s.", "Its runs, timed or not, include those on the perfect crystal, and the semilocal search for the defect's structures."]}}